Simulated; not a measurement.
{"fragment": "F", "formula": "F", "covered_by": "Al*, 10 in the cell, or 9.3 a nm²", "face": "RuAl(100)", "about": "Part of a network of reactions for the thermal atomic layer deposition of RuAl on itself. The slab was cut from the crystal at rev-vdW-DF2's lattice (a = 2.993 Å), and is 8.8 Å thick, with its lowest 57% of atoms held and Al outermost. In rev-vdW-DF2 it had the lowest surface energy of 8 endings of 5 low-index faces that aren't polar, each in its smallest cell, at chemical potentials midway between those of the film's equilibria with its two neighbouring solids. In rev-vdW-DF2's tests of this slab with Cl, CO and an adatom, a finer k-mesh than the energies' moved an energy of adsorption by up to 0.02 eV (0.9%), a wider cell (where the site was the same) by 0.02 eV (0.9%), and more held layers by 0.02 eV (1.2%), where the percentages are of those energies' mean size.", "method": "Plane-wave PAW DFT in our DFT code. rev-vdW-DF2 made the structures and vibrations, from starts that learned potentials proposed, and r²SCAN+rVV10, optB88-vdW and RPBE are single points on those structures. optB88-vdW is close kin to rev-vdW-DF2, so their agreement shows little. RPBE has no dispersion, so it binds large fragments too weakly, to the slab and to each other. A star marks what is adsorbed. Energies are electronic, with no zero-point energy unless they say so. PET-MAD ran with D3 dispersion. The slab is Al48Ru36, with its lowest 48 atoms held, in a cell of 1.07 nm² by 25 Å, with a dipole correction. Its k-mesh is 2×2 shifted for structures and 3×3 for energies, which are extrapolated from a Gaussian smearing of 0.2 eV. Each energy had a search for lower electronic states. rev-vdW-DF2's also tested for a magnet, and the other methods have spin only where it found one. In a bond or a structure the slab's atoms are marked (s) and the layer's (l), and z is from the slab's highest atom under the layer alone. Atoms count as bonded within 1.22 times the sum of their covalent radii plus 0.1 Å, and hollows of different stacking aren't told apart. Wavenumbers are with the slab held still, so by the reduced mass the stretch of a bond to one of its atoms is too low, by up to about half where that atom is much the lighter. The layer is held still too, so the stretch of a heavy atom's bond to one of its light atoms can be several times too low. The layer serves as the surface. Its atoms stay near their places in the lowest arrangement found in which all touch the slab, and none of the slab's moves by over about 1.8 Å. Each energy is taken against that layer alone. Whatever the equation names is added to the whole layer. Whether such a layer would form, or last at a process's temperature, isn't tested here.", "the_layer_alone_in_rev-vdW-DF2": {"copies_by_their_bonds": {"Al to 4 Al": 10}, "contacts_of_bonding_length_between_copies": {"Al–Al": 17}}, "known_errors": ["Against 9 binding energies of H, O and small molecules on Ru, Rh and Ir, derived from measurements, the mean absolute error was 0.33 eV (29% of the mean size) in rev-vdW-DF2, 0.49 (43%) in r²SCAN+rVV10, 0.33 (29%) in optB88-vdW and 0.29 (25%) in RPBE. In rev-vdW-DF2, all of them were too strong. RPBE's error is mostly that of NH₃ and two alkanes, which it binds too weakly or not at all. In rev-vdW-DF2, 7 differences between them of over 0.2 eV (0.61 on average) were 25% off, and 100% had the right sign. So rev-vdW-DF2 missed our pass mark (0.2 eV and 25%, with differences under 50% off and 85% right in sign). Trends between faces are barely tested. No measured case had a halogen, a precursor or a large ligand, or was on Mo or a compound.", "That check is of clean faces. Among spectators only two values were checked, water's binding among O on Ru and CO's barrier to burning among O on Rh (with 0.44 of a layer, against the measured 0.5), and the mean absolute error was 0.18 eV (20% of the mean size) in rev-vdW-DF2, 0.33 (37%) in r²SCAN+rVV10, 0.18 (21%) in optB88-vdW and 0.27 (30%) in RPBE. These are too few for a pass.", "A lower arrangement may exist. A fragment that is no step's reactant has seldom had such a start.", "Of 161 random states and tops on covered faces, a search twice as long from another seed found one lower by over 0.1 eV for 29 (18%), by 1.12 eV at most, and only a higher one for 25. It found one for 1 of the 2 that had none.", "In 14 random cases with no spin in the narrower cells, VASP's r²SCAN+rVV10 gave the saddles' heights over their two ends within 0.008 eV of this program's on average (1.0% of their mean size), and 0.04 eV at worst."], "search": "The learned potential PET-MAD relaxed 32 starts. Another learned potential relaxed the lowest again, with more starts. DFT relaxed 5 of the proposed structures.", "reaction": "F(g) → F*", "its_energy_eV": {"covered": {"rev-vdW-DF2": -5.52, "r²SCAN+rVV10": -5.43, "optB88-vdW": -5.53, "RPBE": -5.14, "range": "0.39 eV, 7% of their mean size (0.10 eV without RPBE)", "signs": "agree"}, "clean": {"rev-vdW-DF2": -5.93, "r²SCAN+rVV10": -5.72, "optB88-vdW": -5.96, "RPBE": -5.56}}, "rise_from_the_clean_face_eV": {"rev-vdW-DF2": 0.41, "r²SCAN+rVV10": 0.29, "optB88-vdW": 0.43, "RPBE": 0.42, "range": "0.14 eV, 36% of their mean size (0.14 eV without RPBE)", "signs": "agree"}, "in_rev-vdW-DF2": {"bonded": "F to 1 Al", "bonded_on_the_clean_face": "F to 1 Al", "bonds_to_the_slab_Å": {"F1–Al(l)": [1.69]}, "bader_charge_e": -0.91, "work_function_eV": {"the_layer_alone": 4.19, "with_it": 4.62}, "structure_Å": "F1 0.00 0.00 3.69; Al(l) 0.03 0.36 2.04"}, "run_times": ["a search for a fragment's layers with the learned potential PET-MAD (108 atoms): 731 s on 16 vCPUs (AMD EPYC).", "anneals by molecular dynamics, and relaxations with a learned potential, and not DFT (94 atoms): 96 s on one shared H100.", "relaxations with a learned potential, and not DFT, 2 runs (94 to 95 atoms): 1 to 4 s each on one shared H100.", "rev-vdW-DF2 relaxation of a slab in our DFT code, 10 runs (94 to 95 atoms): 45 to 160 s each on 16 vCPUs (AMD EPYC, Intel Xeon).", "rev-vdW-DF2 single point on a slab in our DFT code, with a search for lower electronic states, 3 runs (94 to 95 atoms): 20 to 761 s each on 16 vCPUs (AMD EPYC, Intel Xeon).", "a search for a fragment's poses with the learned potential PET-MAD (95 atoms): 44 s on 16 vCPUs (AMD EPYC).", "r²SCAN+rVV10 single point on a slab in our DFT code, with a search for lower electronic states, 2 runs (94 to 95 atoms): 155 to 192 s each on 16 vCPUs (AMD EPYC, Intel Xeon).", "optB88-vdW single point on a slab in our DFT code, with a search for lower electronic states, 2 runs (94 to 95 atoms): 47 to 63 s each on 16 vCPUs (AMD EPYC, Intel Xeon).", "RPBE single point on a slab in our DFT code, with a search for lower electronic states, 2 runs (94 to 95 atoms): 27 to 28 s each on 16 vCPUs (AMD EPYC).", "rev-vdW-DF2 force constants of an adsorbate by finite differences in our DFT code (95 atoms): 74 s on 16 vCPUs (AMD EPYC)."]}